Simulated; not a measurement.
{"formula": "Nb2NiGe2", "space_group": "C2/m", "property": "relaxed structure and formation energy", "method": {"name": "r²SCAN", "program": "dft", "known_error": "On alloys and other crystals with few anions or none in our tests, it missed measured formation enthalpies by 0.05 eV per atom and volumes by 1.5% on average. Its competing phases and elements may have used any of our builds. Put on one zero, their energies agreed within 0.13 meV per atom in nine of ten, but about one magnetic run in fifty ended in another state."}, "notes": ["A learned potential took the relaxation's first steps, and DFT finished it. No distortion of lower symmetry was looked for, except any that an order of spins or orbitals brings, so the crystal may be unstable against one.", "The hull is built from a list of measured and predicted phases of these elements, in the same method. Most of those were relaxed by a learned potential and then loosely by DFT, which in a few left the potential's cell as it was.", "In our tests the cohesive energies of 22 transition metals missed by 0.4 eV per atom on average, and a compound carries its elements' errors in proportion.", "The states at the Fermi level are averaged over about 0.1 eV.", "A label such as Nb1 counts that element's sites, in the structure's order.", "The formation energy is relative to bcc Nb, ferromagnetic fcc Ni and diamond Ge.", "Our list of phases has no other structure of this formula, so none was compared."], "structure": {"cell": {"a": 9.736, "b": 3.77, "c": 9.326, "beta": 117.89}, "sites": [["Nb", "4i", 0.0161, 0, 0.177], ["Nb", "4i", 0.193, 0, 0.6066], ["Ni", "4i", 0.2942, 0, 0.1587], ["Ge", "4i", 0.3495, 0, 0.937], ["Ge", "4i", 0.4685, 0, 0.6145]], "relaxed_in": "r²SCAN", "before_relaxation": {"source": "a calculated one from the Open Quantum Materials Database", "space_group": "C2/m", "cell": {"a": 9.791, "b": 3.799, "c": 9.348, "beta": 117.84}, "sites": [["Nb", "4i", 0.0156, 0, 0.1763], ["Nb", "4i", 0.1919, 0, 0.6048], ["Ni", "4i", 0.2943, 0, 0.1588], ["Ge", "4i", 0.3494, 0, 0.9356], ["Ge", "4i", 0.4675, 0, 0.6147]]}}, "values": {"formation_energy_eV_per_atom": -0.466, "energy_above_hull_meV_per_atom": 34, "cohesive_energy_eV_per_atom": 5.52, "band_gap_eV": 0.0, "states_at_fermi_level_per_eV_per_atom": 0.21, "unenhanced_sommerfeld_coefficient_mJ_per_K2_per_mol_of_atoms": 0.49, "density_g_per_cm3": 8.56, "volume_Å3_per_atom": 15.13, "magnetic_order": "none", "dimensions_of_bonding": 3, "is_polar": false, "nearest_neighbours_Å": {"Ni–Ge": 2.27, "Nb–Ge": 2.65}, "neighbours": {"Nb1": "6 Ge (2 at 2.66, 2 at 2.77 and 2 at 2.79 Å), 4 Ni (1 at 2.79, 2 at 2.81 and 1 at 3.17 Å) and 5 Nb at 3.17 to 3.54 Å [1 more Ge at 3.20 Å]", "Nb2": "6 Ge at 2.65 to 2.91 Å, 2 Ni at 2.85 Å and 7 Nb at 3.21 to 3.54 Å", "Ni": "4 Ge (2 at 2.27, 1 at 2.29 and 1 at 2.37 Å) and 6 Nb at 2.79 to 3.17 Å", "Ge1": "3 Ni (2 at 2.27 and 1 at 2.37 Å), 1 Ge at 2.60 Å and 5 Nb (1 at 2.72, 2 at 2.77 and 2 at 2.79 Å)", "Ge2": "1 Ni at 2.29 Å, 1 Ge at 2.48 Å and 7 Nb at 2.65 to 2.91 Å"}, "shortest_distances_of_other_pairs_Å": {"Ni–Ni": 3.27}, "lowest_mixture_of_other_formulas": [{"formula": "NbNiGe", "space_group": "Pnma", "share_of_atoms": 0.6, "formation_energy_eV_per_atom": -0.529, "structure_is_from": "the Materials Project"}, {"formula": "Nb5Ge3", "space_group": "I4/mcm", "share_of_atoms": 0.229, "formation_energy_eV_per_atom": -0.555, "structure_is_from": "Alexandria"}, {"formula": "NbGe2", "space_group": "P6_222", "share_of_atoms": 0.171, "formation_energy_eV_per_atom": -0.329, "structure_is_from": "the Materials Project"}], "energy_above_that_mixture_meV_per_atom": 34}, "notes_on_the_results": {"notes": ["No lower state came from starting with parallel spins.", "It has no gap, as the valence and conduction bands overlap, by at least 0.46 eV."]}, "run_times": {"relaxation_and_ground_state": ["The learned potential PET-OMat, first guess at the structure, which DFT may not use (10 atoms): 13 s on 4 vCPUs (AMD EPYC).", "r²SCAN single point, 2 runs (10 atoms): 11 s (240 k-points, light settings) and 13 s (64 k-points, spin-polarised) on 4 vCPUs (AMD EPYC).", "r²SCAN single point, 3 runs (10 atoms): from 8 s (240 k-points, spin-polarised, light settings) to 12 s (588 k-points) on 16 vCPUs (AMD EPYC), summing to 28 s.", "r²SCAN relaxation (10 atoms, 288 k-points, 6 steps): 14 s on 16 vCPUs (AMD EPYC).", "r²SCAN single point with band energies, 5 runs (10 atoms, 384 k-points): from 11 s (bands at 41 k-points) to 25 s (bands at 783 k-points) on 16 vCPUs (AMD EPYC), summing to 88 s.", "Together these used 37 vCPU-minutes."]}}